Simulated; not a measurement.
{"title": "the first reaction of F• near the Ge–Ge back bond of (*Ge)₂GeF₂, on Si₀.₅Ge₀.₅(100)-(2×1), with one F on each dimer atom (after 1 F₂)", "sort": "an etchant's first reaction at a bond", "process": "chemical etching, by neutral molecules or atoms in a vacuum, with no ions, light or solvent", "equation": "the surface + F(g) → F (on the site's own Ge52), with none of the surface's bonds parted", "notation": "A star marks an atom that is bound to the rest of the solid, a dot a dangling bond, and (g) one molecule or atom in the gas.", "surface": "Si₀.₅Ge₀.₅(100)-(2×1), with one F on each dimer atom. It was made from the H-ended face, with F in place of each H. The surface had already been through (*Ge)₂(*SiF)GeF + F₂(g) → (*Ge)₂GeF₂ + *SiF₂. Each earlier step gave the lowest such product that a search found, whatever its barrier.", "molecules": ["F, fluorine atom"], "method": {"slab": "The slab was cut from the bulk crystal, with 7 atomic layers and an H-capped back. The lowest 2 layers and their H are held. For this record DFT relaxed all but the 32 held atoms of the slab's 82 (Ge₂₈Si₂₈H₁₆F₁₀), in a periodic cell of 11.07 by 11.07 Å at 90° (1.22 nm²) that is 25 Å high.", "dft": "Plane-wave PAW DFT in our DFT code, with a cutoff of 570 eV (around which the plane waves fade out), a 2×2 mesh of k-points shifted from Γ by 0.5 and 0.5 of a step, Gaussian smearing of 0.01 eV and a dipole correction. Each gas is one molecule in a box, at the same cutoff. Structures were converged on r²SCAN+rVV10's own forces, to 0.03 eV/Å unless a doubt says otherwise, by our optimiser, in which a learned potential only chooses the next point. Each energy is then a single point with a search for lower electronic states, magnetic ones included. The values in HSE06-D3(BJ), rev-vdW-DF2 and RPBE are such single points on r²SCAN+rVV10's structures, and not those methods' own minima or saddles. RPBE has no dispersion term, so can put a state that dispersion binds, as it does a large adsorbed molecule, far too high. VASP 6.6.1 repeated r²SCAN+rVV10's single points, with its own PAW datasets and a cutoff of 600 eV.", "search": "Paths were searched with the potential PET-MAD (PET-MAD-S 1.6, learned from r²SCAN without spin), with D3(BJ) added. From 3 choices of reacting atoms it relaxed 99 poses with the bonds half made, tried to climb from 6 of them to saddles, and drove the bonds from 10 other starts, and found 11 paths, repeats included. The choices were of these sorts: at the reacting atom; at its neighbour. 5 of the lowest paths were then tried in DFT. The record gives one that runs downhill from the gas if there is one, and otherwise the lowest, preferring those without side reactions. Each saddle has a negative curvature in DFT, and was followed down on both sides. A lower path, or another reaction altogether, may exist. Any barrier between the gas and the path's start wasn't searched for in DFT. Beside those counts, a second search from 25 new starts, with another learned potential, offered DFT two further paths. Paths that begin after some other reaction were refused.", "zero_point_terms": "They are harmonic, from the vibrations of 7 atoms at and around the reacting bonds, with all the others held.", "warnings": "The optimiser's points go through the program's interface for dynamics, which can warn of a trajectory's energy whenever the search jumps to an unrelated structure. A real change of electronic state at a given structure shows against its single point, and is then listed as a doubt."}, "known_errors": ["For five abstractions of H from silanes and germane by H or Br atoms in the gas, whose measured activation energies are 0.03 to 0.22 eV, r²SCAN+rVV10 and HSE06-D3(BJ) gave no barrier, and CCSD(T) on r²SCAN+rVV10's paths was 67% too low, so all missed our mark. The highest step of one atom's removal didn't predict the measured activation energies of eight whole etches of Si and SiO₂, and missed our mark. Three of those, all by halogens or their atoms, had a stage for which no path to a stable product was found, and the other five were off by 0.8 eV on average (about 80%).", "In a random 44 steps with a whole barrier, a harder search from another seed moved that by a mean 0.04 eV (3%), and lowered no highest saddle by over 0.05 eV, but in two it found only a barrier 0.3 or 0.5 eV (5 or 48%) higher. Of eight with a partial or stray path, it lowered one by 1.05 eV (75% of those barriers' mean). Of 11 with no barrier, it gave a saddle in one. ", "Energies are electronic ones, extrapolated to no smearing, with no zero-point, thermal or entropy terms and no spin–orbit coupling. They hold for this slab and coverage, and the slab's size wasn't varied for this case.", "A surface that earlier steps prepared may not be in its lowest form. ", "Only this bond was searched, so the etchant may react more easily at another. "], "doubts": ["Semilocal DFT spreads an unpaired electron too widely, which usually lowers a radical's barriers, and can remove them.", "The alloy is one random arrangement, with each layer half Ge and every dimer Si–Ge, whereas Ge gathers at a real face.", "Some of these results are doubtful; see the notes after them."], "reacting_bonds": {"mechanism_searched": "A search for the cleavage of just this bond found no path from the whole etchant and surface. So this one asked only for the radical's binding to either of its atoms, and the equation tells what followed.", "how_the_search_began": "at the reacting atom", "bonds_to_form": ["Ge52–F83"]}, "outcome": "One saddle was found on the path. The etchant first binds elsewhere (Si47–F83), so the path starts from there.", "values": [{"quantity": "barrier, from where the etchant first binds", "definition": "The energy of the saddle less that of the path's start.", "eV": {"r²SCAN+rVV10": 0.75, "HSE06-D3(BJ)": 0.82, "rev-vdW-DF2": 0.63, "RPBE": 0.56, "r²SCAN+rVV10 in VASP": 0.75}, "agreement": "The slab's 3 methods with dispersion span 0.19 eV, or 25% of r²SCAN+rVV10's value.", "zero_point_term_to_add_eV": {"r²SCAN+rVV10": -0.04}}, {"quantity": "saddle's energy from the gas", "definition": "The energy of the saddle less that of the reactants apart. It's negative where the saddle lies below the gas's level.", "eV": {"r²SCAN+rVV10": -2.81, "HSE06-D3(BJ)": -2.29, "rev-vdW-DF2": -3.27, "RPBE": -2.76, "r²SCAN+rVV10 in VASP": -2.78}, "agreement": "The slab's 3 methods with dispersion agree on the sign, and span 0.98 eV, or 35% of r²SCAN+rVV10's value. RPBE, without dispersion, has the same sign as r²SCAN+rVV10.", "zero_point_term_to_add_eV": {"r²SCAN+rVV10": 0.02}}, {"quantity": "reverse barrier, for a part of the step", "definition": "The energy of the saddle less that of the path's end.", "eV": {"r²SCAN+rVV10": 0.29, "HSE06-D3(BJ)": 0.32, "rev-vdW-DF2": 0.16, "RPBE": 0.24, "r²SCAN+rVV10 in VASP": 0.29}, "agreement": "The slab's 3 methods with dispersion span 0.16 eV, or 55% of r²SCAN+rVV10's value.", "zero_point_term_to_add_eV": {"r²SCAN+rVV10": -0.02}}, {"quantity": "reaction energy", "definition": "The energy of the path's end less that of the reactants apart. It's negative where the step releases energy. The product is the minimum in which this path ends, and may not be the lowest.", "eV": {"r²SCAN+rVV10": -3.1, "HSE06-D3(BJ)": -2.62, "rev-vdW-DF2": -3.43, "RPBE": -3.0, "r²SCAN+rVV10 in VASP": -3.07}, "agreement": "The slab's 3 methods with dispersion agree on the sign, and span 0.81 eV, or 26% of r²SCAN+rVV10's value. RPBE, without dispersion, has the same sign as r²SCAN+rVV10.", "zero_point_term_to_add_eV": {"r²SCAN+rVV10": 0.04}}], "notes": ["HSE06-D3(BJ)'s values are less sure, since the program warned of the path's start (dispersion reference change)."], "states": {"about": "All of these are r²SCAN+rVV10's, unless a key names another method. An atom's number is its place in the cell, and a bonded neighbour is any atom within about 1.3 times the sum of the covalent radii, which at a saddle can be a mere contact. Energies count from the surface before the step, with any arriving gas far away. An imaginary wavenumber is from DFT's curvature along a direction that the optimiser's model gave, so its size is a lower limit. Bader's charges are left out where their basins were doubtful, and on a slab with covalent bonds between like atoms, where their signs can mislead. Löwdin's are on another scale, and are too positive by the electrons that their orbitals miss, as their mean shows. Atoms' moments are Hirshfeld's. A slab's gap and edges are those of the whole thin slab at its k-points, surface states and underside included, so they aren't the material's own. Those points omit Γ, so they can overstate even the slab's gap, and serve only to compare states. The dipole is the whole cell's, and is positive where its positive end is on top.", "in_order": [{"state": "the surface before the step", "is": "a minimum", "bonded_neighbours_Å": {"Ge52": "F81 1.72, F76 1.77, Ge44 2.43, Ge45 2.44"}, "loewdin_charges_e": {"Ge52": 1.08, "mean of all atoms": 0.04}, "gap_eV": {"r²SCAN+rVV10": 1.47, "HSE06-D3(BJ)": 1.89}, "band_edges_from_the_vacuum_eV": {"r²SCAN+rVV10": {"highest_filled": -7.02, "lowest_empty": -5.55}, "HSE06-D3(BJ)": {"highest_filled": -7.37, "lowest_empty": -5.48}}, "dipole_e_Å": -1.4}, {"state": "the arriving gas", "is": "an atom of F", "bonded_neighbours_Å": {"F83": "none"}, "loewdin_charges_e": {"F83": 0.0, "mean of all atoms": 0.0}, "moments_muB": {"molecule": 1.0, "F83": 1.0}}, {"state": "the path's start", "is": "a minimum", "energy_eV": -3.55, "lengths_Å": {"Ge52–F83": 3.21}, "bonded_neighbours_Å": {"Ge52": "F81 1.71, F76 1.78, Ge45 2.43, Ge44 2.44", "F83": "Si47 1.64"}, "loewdin_charges_e": {"Ge52": 1.08, "F83": -0.47, "mean of all atoms": 0.04}, "gap_eV": {"r²SCAN+rVV10": 0.0, "HSE06-D3(BJ)": 0.0}, "dipole_e_Å": -1.53, "other_bonds_since_the_reactants": "Si47–F83 formed"}, {"state": "the saddle", "is": "a saddle", "energy_eV": -2.81, "lengths_Å": {"Ge52–F83": 2.04}, "imaginary_wavenumber_per_cm": 203, "bonded_neighbours_Å": {"Ge52": "F81 1.71, F76 1.77, F83 2.04, Ge44 2.53, Ge45 2.70", "F83": "Si47 2.01, Ge52 2.04"}, "loewdin_charges_e": {"Ge52": 1.24, "F83": -0.48, "mean of all atoms": 0.04}, "gap_eV": {"r²SCAN+rVV10": 0.0, "HSE06-D3(BJ)": 0.0}, "dipole_e_Å": -1.5, "other_bonds_since_the_reactants": "Si47–F83 formed"}, {"state": "the path's end", "is": "a minimum", "energy_eV": -3.1, "lengths_Å": {"Ge52–F83": 1.78}, "bonded_neighbours_Å": {"Ge52": "F81 1.71, F76 1.78, F83 1.78, Ge44 2.62, Ge45 2.68", "F83": "Ge52 1.78"}, "loewdin_charges_e": {"Ge52": 1.34, "F83": -0.48, "mean of all atoms": 0.04}, "gap_eV": {"r²SCAN+rVV10": 0.0, "HSE06-D3(BJ)": 0.0}, "dipole_e_Å": -1.55}]}, "structures": {"about": "Positions in Å of the reacting groups and the atoms that hold them, with the vacuum along +z. The minima and saddles are r²SCAN+rVV10's. The slab is periodic in its plane, so two bonded atoms may be printed a cell apart.", "the path's start": "Ge44 6.83 1.35 13.94; Ge45 9.71 4.26 13.80; Si47 9.43 -1.18 14.56; Ge52 8.50 2.65 15.17; F76 9.91 1.57 15.28; F81 8.27 2.93 16.84; F83 8.40 -0.52 15.64", "the saddle": "Ge44 6.80 1.33 13.81; Ge45 9.62 4.17 13.92; Si47 9.63 -1.18 14.25; Ge52 8.63 2.12 15.37; F76 10.35 2.01 15.72; F81 8.00 2.41 16.94; F83 8.74 0.09 15.53", "the path's end": "Ge44 6.87 1.40 13.93; Ge45 9.64 4.18 13.86; Si47 9.76 -1.41 13.97; Ge52 8.73 2.29 15.53; F76 10.49 2.33 15.81; F81 8.11 3.02 16.95; F83 8.69 0.56 15.93"}, "notes_on_the_results": {"doubts": ["One of the potential's lowest adsorbed complexes reacted as DFT relaxed it, by this step or another, so there may be a way with no barrier.", "In the path's start, the saddle and the path's end the total moment doesn't fit the number of electrons, since levels are partly filled over the k-points. That is no true spin state of one reacting site."]}, "run_times": ["r²SCAN+rVV10 relaxation in our DFT code, with the learned potential PET-MAD choosing the steps, 6 runs (80 to 83 atoms): 39 to 1,500 s each on 16 vCPUs (AMD EPYC).", "r²SCAN+rVV10 single point in our DFT code, with a search for lower electronic states, 9 runs (80 to 83 atoms): 64 to 561 s each on 16 vCPUs (AMD EPYC, Intel Xeon).", "search for the lowest product with the learned potential PET-MAD and D3(BJ), 2 runs (82 to 83 atoms): 118 to 400 s each on 16 vCPUs (AMD EPYC).", "r²SCAN+rVV10 relaxation of a molecule in our DFT code, with the learned potential PET-MAD choosing the steps, 2 runs (1 to 2 atoms): 16 to 19 s each on 8 vCPUs (AMD EPYC).", "r²SCAN+rVV10 single point of a molecule in our DFT code, with a search for lower electronic states, 2 runs (1 to 2 atoms): 18 to 22 s each on 8 vCPUs (AMD EPYC).", "relaxations with the learned potential PET-MAD and D3(BJ) (82 atoms): 154 s on 8 vCPUs (AMD EPYC).", "search for the step's paths with the learned potential PET-MAD and D3(BJ), 2 runs (83 atoms): 379 to 2,004 s each on 16 vCPUs (AMD EPYC).", "starts for a second search with the learned potential PET-MAD and D3(BJ), 2 runs (83 atoms): 131 to 213 s each on 8 vCPUs (AMD EPYC).", "searches for saddles and their ends with a learned potential, and not DFT, 2 runs (83 atoms): 5 to 55 s each on one shared H100.", "single points on a second search's paths with the learned potential PET-MAD and D3(BJ), 2 runs (83 atoms): 47 to 68 s each on 4 vCPUs (AMD EPYC, Intel Xeon).", "r²SCAN+rVV10 search for saddles and their ends in our DFT code, with the learned potential PET-MAD choosing the steps, 3 runs (83 atoms): 1,794 to 21,454 s each on 16 vCPUs (AMD EPYC).", "rev-vdW-DF2 single point of a molecule in our DFT code, with a search for lower electronic states (1 atoms): 17 s on 8 vCPUs (AMD EPYC).", "RPBE single point of a molecule in our DFT code, with a search for lower electronic states (1 atoms): 8 s on 8 vCPUs (AMD EPYC).", "HSE06-D3(BJ) single point of a molecule in our DFT code, with a search for lower electronic states (1 atoms): 10 s on 8 vCPUs (AMD EPYC).", "rev-vdW-DF2 single point in our DFT code, with a search for lower electronic states (82 atoms): 91 s on 16 vCPUs (AMD EPYC).", "RPBE single point in our DFT code, with a search for lower electronic states (82 atoms): 109 s on 16 vCPUs (Intel Xeon).", "HSE06-D3(BJ) single point in our DFT code, with a search for lower electronic states (82 atoms): 20 s on one H200.", "rev-vdW-DF2 single points on 3 structures in our DFT code, with a search for lower electronic states (83 atoms): 498 s on 16 vCPUs (Intel Xeon).", "RPBE single points on 3 structures in our DFT code, with a search for lower electronic states (83 atoms): 177 s on 16 vCPUs (AMD EPYC).", "HSE06-D3(BJ) single points on 3 structures in our DFT code, with a search for lower electronic states (83 atoms): 1,643 s on 16 vCPUs (AMD EPYC).", "r²SCAN+rVV10 force constants by finite differences in our DFT code, 4 runs (82 to 83 atoms): 852 to 1,994 s each on 16 vCPUs (AMD EPYC 9755, Intel Xeon 6975P-C).", "r²SCAN+rVV10 force constants by finite differences in our DFT code (1 atoms): 24 s on 8 vCPUs (AMD EPYC).", "search for open lines to the bond with the learned potential PET-MAD and D3(BJ) (83 atoms): 881 s on 16 vCPUs (AMD EPYC).", "r²SCAN+rVV10 search for a direct attack in our DFT code, with the learned potential PET-MAD choosing the steps, 5 runs (83 atoms): 2,346 to 4,558 s each on 16 vCPUs (AMD EPYC, Intel Xeon)."]}